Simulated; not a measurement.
{"formula": "C6H6N2O2", "space_group": "P2_1/c", "property": "relaxed structure and formation energy", "method": {"name": "r²SCAN+rVV10", "program": "dft", "known_error": "On molecular and organic crystals with hydrogen in our tests, none with a Hubbard U, it put 14 formation energies 0.1 eV per atom below their measured enthalpies, and made volumes 5% too small, on average. Its competing phases and elements may have used any of our builds. Put on one zero, their energies agreed within 0.13 meV per atom in nine of ten, but about one magnetic run in fifty ended in another state."}, "notes": ["The hull is built from a list of measured and predicted phases of these elements, in the same method. Most of those were relaxed by a learned potential and then loosely by DFT, which in a few left the potential's cell as it was.", "The formation energy leaves out zero-point energy, which matters with so much hydrogen, and in our tests those of compounds rich in N–H bonds lay 0.06 to 0.19 eV per atom below their measured enthalpies.", "The cohesive energy is relative to free atoms, and not to free molecules.", "An organic compound can lie far above the hull and still keep, since its bonds change only over high barriers.", "The groups are judged by their atoms' distances, and leave out bonds to metals.", "A label such as C1 counts that element's sites, in the structure's order.", "The formation energy is relative to graphite, H₂ molecules, O₂ molecules and N₂ molecules."], "caution": "Some of these results are doubtful; see the notes after them.", "values": {"formation_energy_eV_per_atom": -0.128, "energy_above_hull_meV_per_atom": 375, "cohesive_energy_eV_per_atom": 4.85, "band_gap_eV": 1.86, "gap_is_direct": false, "least_direct_gap_eV": 1.98, "density_g_per_cm3": 1.55, "volume_Å3_per_atom": 9.24, "magnetic_order": "none", "covalent_groups_of_non_metals_per_formula_unit": {"C6H6N2O2": 1}, "dimensions_of_bonding": 0, "is_polar": false, "nearest_neighbours_Å": {"H–N": 1.01, "C–H": 1.08, "O–N": 1.24, "C–N": 1.34}, "neighbours": {"C1, C2, C4 and C6": "1 H at 1.08 Å and 2 C at 1.37 to 1.42 Å (C–C–C 119 to 121°)", "C3 and C5": "2 C at 1.40 to 1.42 Å and 1 N at 1.34 to 1.41 Å", "H1, H2, H3 and H4": "1 C at 1.08 Å", "H5": "1 N at 1.01 Å, facing 1 O at 2.16 Å (N–H···O 144°)", "H6": "1 N at 1.02 Å, facing 1 O at 1.92 Å (N–H···O 176°)", "O1 and O2": "1 N at 1.24 to 1.25 Å", "N1": "2 O at 1.24 and 1.25 Å (122° apart) and 1 C at 1.41 Å", "N2": "2 H at 1.01 and 1.02 Å (118° apart) and 1 C at 1.34 Å"}, "lowest_mixture_of_other_formulas": [{"formula": "NH4CH2O2N", "space_group": "Ibam", "share_of_atoms": 0.688, "formation_energy_eV_per_atom": -0.731, "structure_is_from": "the Materials Project"}, {"formula": "C", "share_of_atoms": 0.312}], "energy_above_that_mixture_meV_per_atom": 375}, "measured": ["Measured at 298 K: a = 8.601 Å, b = 6.043 Å, c = 14.874 Å and β = 123.88° (Acta Crystallographica E, 2006; COD 2210967). The relaxed volume is 7.9% smaller. In the measured cell, the relaxed fractional coordinates put every atom but H within 0.09 Å of its measured place, and every H within 0.27 Å. A measured place of H is often rough, above all where it was found with X-rays, which hardly see H and put it too near the atom that it is bonded to.", "Measured: volume 9.28 Å³/atom (296 K, diffraction).", "Measured: volume 10.03 Å³/atom (298 K, diffraction)."], "structure": {"cell": {"a": 8.363, "b": 5.967, "c": 14.078, "beta": 122.7}, "sites": [["C", "4e", 0.0359, 0.2006, 0.1804], ["C", "4e", 0.0539, 0.7299, 0.6089], ["C", "4e", 0.1194, 0.1154, 0.9401], ["C", "4e", 0.1276, 0.6015, 0.4047], ["C", "4e", 0.2119, 0.0855, 0.2332], ["C", "4e", 0.2169, 0.6317, 0.6943], ["H", "4e", 0.031, 0.1327, 0.7092], ["H", "4e", 0.0587, 0.6055, 0.0786], ["H", "4e", 0.2624, 0.6881, 0.4435], ["H", "4e", 0.3515, 0.7194, 0.7336], ["H", "4e", 0.3756, 0.1642, 0.8451], ["H", "4e", 0.4943, 0.0873, 0.3592], ["O", "4e", 0.2762, 0.085, 0.5554], ["O", "4e", 0.4407, 0.1194, 0.0719], ["N", "4e", 0.2871, 0.2204, 0.0268], ["N", "4e", 0.3719, 0.1777, 0.3188]], "relaxed_in": "r²SCAN+rVV10", "before_relaxation": {"source": "a measured one from the Crystallography Open Database", "space_group": "P2_1/c", "cell": {"a": 8.601, "b": 6.043, "c": 14.874, "beta": 123.88}, "sites": [["C", "4e", 0.0306, 0.193, 0.1781], ["C", "4e", 0.0512, 0.7246, 0.6088], ["C", "4e", 0.1189, 0.1144, 0.9396], ["C", "4e", 0.1291, 0.5955, 0.4051], ["C", "4e", 0.2038, 0.0844, 0.2292], ["C", "4e", 0.2102, 0.6269, 0.6921], ["H", "4e", 0.0242, 0.1663, 0.7011], ["H", "4e", 0.0568, 0.6356, 0.0846], ["H", "4e", 0.2433, 0.669, 0.4383], ["H", "4e", 0.3241, 0.7011, 0.7246], ["H", "4e", 0.3572, 0.1915, 0.835], ["H", "4e", 0.4668, 0.11, 0.3429], ["O", "4e", 0.275, 0.0916, 0.5539], ["O", "4e", 0.4355, 0.1203, 0.0707], ["N", "4e", 0.2859, 0.2197, 0.0262], ["N", "4e", 0.3617, 0.1791, 0.3125]]}}, "notes_on_the_results": {"notes": ["DFT reaches this structure both by itself and after a learned potential has taken the relaxation's first steps. No distortion of lower symmetry was looked for, except any that an order of spins or orbitals brings, so the crystal may be unstable against one.", "Its volume ends 8% smaller than in the measured structure from which it began. The calculation leaves out thermal and zero-point expansion.", "The strongest bonds, judged by their lengths, form separate C₆H₆O₂N₂ groups, and the shortest contact between those is H–O at 1.92 Å. Between atoms other than H it is O–N at 2.94 Å.", "Another structure of this formula, a measured one (COD 2006588) in space group P2_1/c too, made of separate C₆H₆O₂N₂ molecules whose atoms are bonded differently, lies 217 meV per atom below the crystal. That structure has a formation energy of −0.344 eV per atom and 8.7 Å³ per atom, and is listed with 64 atoms in its primitive cell. On its own mesh of k-points, that structure's gap is 2.9 eV in r²SCAN+rVV10.", "No moments survive from a start with parallel spins.", "The band gap is indirect, from the zone-boundary point k = (0.5, 0, 0) to a point near k = (0, 0.33, 0). The least direct gap lies at a point near k = (0.33, 0.21, −0.73). Here k is in the reciprocal axes of the conventional cell.", "In our tests on crystals of molecules, so narrow a gap in r²SCAN+rVV10 was typically 25 to 40% narrower than HSE06's, which may itself be too narrow."]}, "run_times": {"relaxation_and_ground_state": ["The learned potential PET-MAD, first guess at the structure, which DFT may not use (64 atoms): 26 s on 4 vCPUs (Intel Xeon).", "r²SCAN+rVV10 single point, 2 runs (64 atoms, 18 k-points, spin-polarised): 15 to 24 s each on 16 vCPUs (Intel Xeon).", "r²SCAN+rVV10 relaxation, 5 runs (64 atoms): from 6 s (18 k-points, 2 steps) to 22 s (80 k-points, 2 steps) on 16 vCPUs, summing to 72 s.", "r²SCAN+rVV10 single point with band energies, 3 runs (64 atoms, 18 k-points): from 37 s (bands at 56 k-points) to 42 s (bands at 74 k-points) on 16 vCPUs (Intel Xeon), summing to 2.0 min.", "Together these used 63 vCPU-minutes."]}}